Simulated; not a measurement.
{"formula": "TlHgCl3", "space_group": "Pnma", "property": "the band gap in LAK, TASK, mTASK or HLE17, semilocal stand-ins for a hybrid", "method": {"name": "a meta-GGA made for gaps, starting from the crystal as relaxed in r²SCAN+rVV10", "program": "VASP 6.6.1", "settings": {"functional": "HLE17"}, "run_in": "HLE17", "in_general": "Each meta-GGA is self-consistent on the ground state's structure and magnetic order, without spin–orbit coupling. Against measured gaps, our mean signed errors for s–p semiconductors and for insulators over 4.5 eV were: TASK +0.1 and −0.5 eV, mTASK +0.4 and +0.5, LAK −0.2 and −2.4, HLE17 −0.3 and −1.7, and r²SCAN −0.6 and −2.5. All were low for oxides with empty d shells, and TASK averaged −0.7 in oxides and fluorides. VASP gives the levels, and our own scripts find the band edges. Any check in GPAW calls Libxc through a wrapper of our own for LAK and HLE17, and makes some of its PAW files afresh.", "caveats": ["HLE17's authors scaled its exchange and correlation empirically, partly to match semiconductors' measured band gaps, and this crystal may have been among those used."]}, "values": {"band_gap_in_HLE17_in_eV": 3.0, "excess_of_the_least_direct_gap_over_the_band_gap_in_HLE17_in_eV": 0}, "structure": {"cell": {"a": 8.911, "b": 4.275, "c": 14.072}, "sites": [["Tl", "4c", 0.0601, 0.25, 0.1704], ["Hg", "4c", 0.3268, 0.25, 0.95], ["Cl", "4c", 0.2201, 0.25, 0.7909], ["Cl", "4c", 0.3441, 0.25, 0.5134], ["Cl", "4c", 0.4594, 0.25, 0.1044]], "relaxed_in": "r²SCAN+rVV10", "starting_structure": "a calculated one from the Materials Project"}, "notes_on_the_results": {"notes": ["Band gap in HLE17, by VASP, on the structure that r²SCAN+rVV10 gave: 3.00 eV, direct, at the zone-boundary point k = (0, 0, 0.5). Here k is in the reciprocal axes of the conventional cell.", "Band gap in r²SCAN+rVV10 itself, by our DFT code in the ground state: 2.76 eV, direct, at the zone-boundary point k = (0, 0, 0.5)."]}, "run_times": {"this_calculation": ["VASP, HLE17 ground state and band-edge search (20 atoms, 16 k-points): 14 min on 16 vCPUs (Intel Xeon)."]}}